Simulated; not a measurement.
{"what": "the Si 2p and O 1s XPS lines at a defect", "defect": "a dangling bond on Si, backed by three O", "place": "2.6 Å into the amorphous SiO₂ from interface 1, Si(001) under SiO₂", "stack": "SiO₂ on Si(001) (model 2)", "series": ["XPS lines: the dangling bonds of one stack, in a stack of SiO₂ on Si(001) (model 2)"], "model": "The clean cell has 257 atoms and is 12.2 × 12.2 Å in the plane. It repeats 18 Å of Si and 12 Å of amorphous SiO₂, with no vacuum. In the plane the Si has r²SCAN's lattice constant (a = 5.444 Å). The film is one small, fully bonded network of about 2.2 g/cm³, which stands in for the glass. The channel's atoms with one, two and three bonds to O number 5, 4 and 3 at interface 1, and 3, 4 and 5 at interface 2. The cell is one of 48 networks that were annealed by switching bonds under a model of springs, with six H atoms on chosen sorts of site. The learned potential PET-MAD relaxed the lowest, and r²SCAN chose among eight for a low energy, a clean gap, a small field in the channel and a usual density. The cell was aged until 47 anneals and pushes with PET-MAD proposed nothing that r²SCAN put 0.01 eV lower. r²SCAN then relaxed its atoms and its period. A real interface has many local structures, and this is only one.", "method": "XPS binding energies by ΔSCF in VASP 6.6.1, with plane waves to 420 eV and PAW potentials, in the screened hybrid HSE06, the meta-GGA r²SCAN and the GGA PBEsol, each self-consistent. A binding energy is the total energy with one core electron taken from one atom, less the ground state's, with the atoms held. The valence electrons relax about the hole. The hole is spherical and has no spin, and the other core electrons are frozen, so there are no multiplets, spin–orbit splittings, satellites or widths. The structures were relaxed beforehand in our DFT code's HSE06. The runs have the one k-point (¼, ¼, ¼). The electron leaves the cell, and the hole's periodic images are removed by this study's own solution of Komsa and Pasquarello's model, with the layers' calculated optical permittivities. That leaves a lone hole at its nearest interface, with the thick layer on each side going on for ever, and with any layer of under 8.5 Å between them as it is. No layer has free carriers. The defect has the lowest form that a search found near its site, from starts that were built by rule or proposed by learned potentials. It's named as it was built, and its bonds show what it became. Only a few of the added and near atoms have a hole. Most near ones were picked for a bond to an added atom or for the largest change of their potential in our DFT code, so they aren't typical. Each charge has the spin that a search for lower electronic states found in our DFT code, and keeps it with the hole. Of the charges that stayed at the defect, those given are up to three that HSE06 has lowest as the Fermi level crosses the gap of Si, with the one at its top, and the neutral one of a bare O vacancy. None under −4 was tried, and those over +4 only for some impurities and added protons. The defect's own images are removed by that model too, with static permittivities, and its cell is lined up with the clean stack at the far atoms. The PAW files are H, O and Si_GW. VASP's warning from BRMIX comes once, as a charged cell's run starts from neutral atoms' densities, and is harmless there. Where mixing didn't settle, a run went on by direct minimisation, and any error from FEXCP is that first try's.", "known_errors": "Against measurements, this study's HSE06 values (r²SCAN's at metals) were off on average by 0.32 eV (28.4%) in 55 shifts of atoms at interfaces or defects (with the right sign in 50 of the 51 of 0.3 eV or more), 0.33 eV (12.1%) in 16 shifts between layers (with the right sign in 16 of the 16 of 0.3 eV or more) and 0.42 eV (42% of a typical shift of 1 eV) in 38 lines counted from another element's or from a metal's Fermi level. Our marks are 25% with nine right signs in ten for each of the first two groups, and 0.5 eV for the third. By those, the first misses. Without GeO₂'s values, whose miss led us to change Ge's PAW file, the first group was 0.29 eV (26.6%) off, and the first misses. 49 more measured values have no calculated one. A measured peak's assignment to a bonding is itself often inferred, and some were measured on another shell, as Ga's and Ge's 3d. Of the shifts in the first two groups, Si's 36 were 0.20 eV (10.8%) off; O's 12 were 0.50 eV (32.1%) off. As a test of the frozen core, HSE06's shifts between gas molecules were set against all-electron ΔSCF in PySCF: Si 2p was, on average over 5 shifts, 0.26 eV (12%) too large; O 1s was, on average over 15 shifts, 0.02 eV (1%) off. In r²SCAN, a cell of twice the area moved six shifts in three clean stacks by up to 0.04 eV (4% of a shift of 1 eV), and a 4 × 4 mesh of k-points by up to 0.01. A shift between two layers includes this model's interface dipole. Its error can only be judged from the band offsets, which have the functional's own error too. In our DFT code's HSE06 its barrier for holes from Si into amorphous SiO₂, as a mean over its interfaces, is 0.73 eV (16%) under the median of 4 laboratories' measurements. Over this study's defects the size checks average 0.02, 0.03 and 0.07 eV at charges 0, ±1 and ±2 (about 9, 3 and 6% of the initial-state changes), though far-reaching forms have none. At ±3 and ±4, where few have one, the correction for the defect's images averages 0.4 eV (25%). No higher charge has one, so those are the least sure. ", "notes": ["The Fermi levels given are this cell's. With the changes of HSE06's energies in a cell of twice the area, another charge is the lowest over 1% of the gap, and charge +1 is never the lowest.", "An unpaired electron splits the lines of the atoms that it lies on, and the values are of the mean.", "No value is given where it wasn't run, as r²SCAN's hole had drawn electrons into an empty level. That is so in HSE06 for Si140 in charge 0.", "No value is given where the hole pulls an empty level under the filled ones, and draws electrons into it, which sudden photoemission need not do. That is so in r²SCAN and PBEsol for Si140 in charge 0."], "conventions": "A shift is positive where the binding energy is higher, and counts from a layer's mean line in the clean stack: Si 2p from that of the Si and O 1s from that of the amorphous SiO₂. A mean line is that of the layer's regular inner atoms, with their mean initial state and the mean screening of up to three of them. A shift's initial-state part is that of the core's Kohn–Sham level in the ground state, and its final-state part is the rest, which comes from how the hole is screened. Each binding energy is calculated as a difference from the same line in a gas, and put on an absolute scale by the measured Si 2p at 107.3 eV in SiH₄ (as given in Ozaki, arXiv:1607.05544, 2016) and O 1s at 539.9 eV in H₂O (as given in Huang, J. Chem. Theory Comput., 20, 7990, 2024). A shift uses no measured value. The valence edge of Si is its bulk's, at the layer's middle in the clean stack, in each functional's own bands, and a crystal's includes spin–orbit coupling. Its distance from this cell's last filled level is our DFT code's, with r²SCAN's for PBEsol. A measurement from the Fermi level is higher by that level's height over the edge. An IAO charge is an atom's charge in our DFT code's intrinsic atomic orbitals, in HSE06, without the hole. Atoms keep their numbers in the clean stack. A depth counts from the plane that divides two layers, which an interface's own atoms can lie on either side of. Both interfaces are Si(001) under SiO₂. Added atoms follow the last. A change is an atom's binding energy with the defect, less its own in the clean stack. Places in Å count from the defect's centre, with z across the layers. A size check is what a cell of twice the area, relaxed again, would add to a line's initial-state part, going by the potential at that atom in our DFT code's HSE06. The values don't include it.", "mean_lines_of_the_clean_stack": [{"line": "Si 2p", "layer": "Si", "inner_atoms": 90, "of_which_a_hole_counts_in_the_mean": 1, "shift_eV": "the zero", "Si 2p binding energy from the valence edge of Si, eV": {"HSE06": 99.14, "r²SCAN": 99.29, "PBEsol": 99.61}, "standard_deviation_of_their_initial_state_shifts_in_PBEsol_eV": 0.09, "slope_of_the_layer's_initial_state_shifts_along_z_in_PBEsol_eV_per_nm": -0.01, "part of the line that is screening by the other layers, in the continuum model, eV": 0.02}, {"line": "Si 2p", "layer": "amorphous SiO₂", "inner_atoms": 15, "of_which_a_hole_counts_in_the_mean": 3, "shift_eV": {"HSE06": 4.08, "r²SCAN": 4.19, "PBEsol": 3.8}, "Si 2p binding energy from the valence edge of Si, eV": {"HSE06": 103.22, "r²SCAN": 103.48, "PBEsol": 103.42}, "standard_deviation_of_their_initial_state_shifts_in_PBEsol_eV": 0.16, "slope_of_the_layer's_initial_state_shifts_along_z_in_PBEsol_eV_per_nm": 0.08, "part of the line that is screening by the other layers, in the continuum model, eV": -0.25}, {"line": "O 1s", "layer": "amorphous SiO₂", "inner_atoms": 32, "of_which_a_hole_counts_in_the_mean": 3, "shift_eV": "the zero", "O 1s binding energy from the valence edge of Si, eV": {"HSE06": 532.24, "r²SCAN": 532.57, "PBEsol": 532.74}, "standard_deviation_of_their_initial_state_shifts_in_PBEsol_eV": 0.11, "slope_of_the_layer's_initial_state_shifts_along_z_in_PBEsol_eV_per_nm": 0.08, "part of the line that is screening by the other layers, in the continuum model, eV": -0.23}], "the_same_atoms_in_the_clean_stack": [{"atom": "Si140", "place": "2.6 Å into the amorphous SiO₂ from interface 1", "bonds_angstrom": {"H141": 1.464, "O244": 1.609, "O224": 1.613, "O200": 1.62}, "iao_charge": 1.57, "Si 2p shift, eV": {"HSE06": 3.06, "r²SCAN": 3.18, "PBEsol": 2.82}, "parts_of_PBEsol's_shift_eV": {"initial_state": 0.82, "final_state": 2.0}}, {"atom": "O209", "place": "0.2 Å into the Si from interface 1", "bonds_angstrom": {"Si146": 1.607, "Si155": 1.617}, "bond_angles_degrees": [159], "iao_charge": -0.91, "O 1s shift, eV": {"HSE06": -1.16, "r²SCAN": -1.14, "PBEsol": -1.12}, "parts_of_PBEsol's_shift_eV": {"initial_state": -0.09, "final_state": -1.03}}, {"atom": "Si146", "place": "0.6 Å into the amorphous SiO₂ from interface 1", "bonds_angstrom": {"O209": 1.607, "O244": 1.622, "O220": 1.623, "Si126": 2.331}, "iao_charge": 1.47, "Si 2p shift, eV": {"HSE06": 2.48, "r²SCAN": 2.56, "PBEsol": 2.27}, "parts_of_PBEsol's_shift_eV": {"initial_state": 1.0, "final_state": 1.27}}], "with_the_defect": [{"charge": "+1", "net_spin_moment_mu_B": 0, "Fermi levels at which our DFT code's HSE06 has it lowest of the charges that stayed at the defect, in eV over the valence edge of Si where that layer comes nearest, in a gap of 1.13 eV": [0.0, 0.01], "place": "1.5 Å into the amorphous SiO₂ from interface 1", "new_bonds_angstrom": {"Si140–O209": 1.8}, "atoms_with_a_hole": [{"atom": "Si140", "which": "0.0 Å from the defect's centre", "place": "1.5 Å into the amorphous SiO₂ from interface 1", "bonds_angstrom": {"O224": 1.576, "O200": 1.586, "O244": 1.608, "O209": 1.802}, "iao_charge": 1.81, "Si 2p shift, eV": {"HSE06": 4.88, "r²SCAN": 4.91, "PBEsol": 4.39}, "parts_of_PBEsol's_shift_eV": {"initial_state": 2.68, "final_state": 1.71}, "change_eV": {"HSE06": 1.81, "r²SCAN": 1.73, "PBEsol": 1.56}, "parts_of_PBEsol's_change_eV": {"initial_state": 1.85, "final_state": -0.29}, "size_check_eV": -0.01}, {"atom": "O209", "which": "1.8 Å from the defect's centre", "place": "0.1 Å into the amorphous SiO₂ from interface 1", "bonds_angstrom": {"Si146": 1.772, "Si140": 1.802, "Si155": 1.802}, "bond_angles_degrees": [87, 128, 142], "iao_charge": -0.84, "O 1s shift, eV": {"HSE06": 1.3, "r²SCAN": 1.24, "PBEsol": 1.1}, "parts_of_PBEsol's_shift_eV": {"initial_state": 2.42, "final_state": -1.32}, "change_eV": {"HSE06": 2.46, "r²SCAN": 2.38, "PBEsol": 2.23}, "parts_of_PBEsol's_change_eV": {"initial_state": 2.51, "final_state": -0.28}, "size_check_eV": -0.01}, {"atom": "Si146", "which": "2.5 Å from the defect's centre", "place": "0.6 Å into the amorphous SiO₂ from interface 1", "bonds_angstrom": {"O220": 1.601, "O244": 1.66, "O209": 1.772, "Si126": 2.35}, "iao_charge": 1.38, "Si 2p shift, eV": {"HSE06": 3.81, "r²SCAN": 3.81, "PBEsol": 3.42}, "parts_of_PBEsol's_shift_eV": {"initial_state": 2.34, "final_state": 1.08}, "change_eV": {"HSE06": 1.33, "r²SCAN": 1.25, "PBEsol": 1.14}, "parts_of_PBEsol's_change_eV": {"initial_state": 1.34, "final_state": -0.2}, "size_check_eV": -0.02}], "near_atoms_angstrom": {"Si140": [0.0, 0.0, 0.0], "O224": [-0.01, 1.45, 0.61], "O200": [1.54, -0.35, -0.13], "O244": [-0.81, -1.29, 0.51], "O209": [-1.14, 0.03, -1.39], "Si146": [-1.74, -1.54, -0.84], "Si161": [1.25, 2.49, 0.36], "Si157": [2.74, -1.29, -0.74], "O183": [1.52, 2.49, -1.25], "Si155": [-1.89, 1.15, -2.59], "O189": [2.61, 2.01, 1.08], "O211": [2.13, -2.77, -0.57], "O220": [-3.28, -1.44, -0.4], "O255": [-2.26, 2.4, -1.63], "Si166": [1.83, 1.77, -2.73], "H134": [-0.54, -3.76, 0.65], "Si147": [2.6, -0.6, -2.89]}, "PBEsol's initial-state changes of the near atoms' lines, with no hole, eV": {"Si140 2p": 1.85, "O224 1s": 1.12, "O200 1s": 0.97, "O244 1s": 1.13, "O209 1s": 2.51, "Si146 2p": 1.34, "Si161 2p": 0.75, "Si157 2p": 0.47, "O183 1s": 0.54, "Si155 2p": 1.19, "O189 1s": 0.51, "O211 1s": 0.48, "O220 1s": 1.04, "O255 1s": 0.73, "Si166 2p": 0.45, "Si147 2p": 0.2}}, {"charge": "0", "net_spin_moment_mu_B": 1, "hirshfeld_spins_in_dft's_HSE06": {"Si140": 0.69}, "Fermi levels at which our DFT code's HSE06 has it lowest of the charges that stayed at the defect, in eV over the valence edge of Si where that layer comes nearest, in a gap of 1.13 eV": [0.01, 1.13], "place": "2.6 Å into the amorphous SiO₂ from interface 1", "atoms_with_a_hole": [{"atom": "Si140", "which": "0.0 Å from the defect's centre", "place": "2.6 Å into the amorphous SiO₂ from interface 1", "bonds_angstrom": {"O244": 1.615, "O224": 1.62, "O200": 1.626}, "bond_angles_degrees": [106, 107, 111], "iao_charge": 1.39, "size_check_eV": 0.0}, {"atom": "O209", "which": "3.5 Å from the defect's centre", "place": "0.2 Å into the Si from interface 1", "bonds_angstrom": {"Si146": 1.606, "Si155": 1.618}, "bond_angles_degrees": [159], "iao_charge": -0.91, "O 1s shift, eV": {"HSE06": -1.15, "r²SCAN": -1.13, "PBEsol": -1.12}, "parts_of_PBEsol's_shift_eV": {"initial_state": -0.08, "final_state": -1.04}, "change_eV": {"HSE06": 0.01, "r²SCAN": 0.01, "PBEsol": 0.01}, "parts_of_PBEsol's_change_eV": {"initial_state": 0.01, "final_state": 0.0}, "size_check_eV": 0.0}, {"atom": "Si146", "which": "3.1 Å from the defect's centre", "place": "0.6 Å into the amorphous SiO₂ from interface 1", "bonds_angstrom": {"O209": 1.606, "O220": 1.622, "O244": 1.626, "Si126": 2.333}, "iao_charge": 1.46, "Si 2p shift, eV": {"HSE06": 2.48, "r²SCAN": 2.56, "PBEsol": 2.27}, "parts_of_PBEsol's_shift_eV": {"initial_state": 1.03, "final_state": 1.24}, "change_eV": {"HSE06": 0.0, "r²SCAN": 0.0, "PBEsol": 0.0}, "parts_of_PBEsol's_change_eV": {"initial_state": 0.03, "final_state": -0.03}, "size_check_eV": 0.0}], "near_atoms_angstrom": {"Si140": [0.0, 0.0, 0.0], "O244": [-1.05, -0.95, -0.78], "O224": [-0.23, 1.51, -0.54], "O200": [1.53, -0.39, -0.39], "Si161": [0.79, 2.74, -0.8], "Si157": [2.38, -0.99, -1.63], "Si146": [-2.11, -1.03, -2.01], "O189": [2.21, 2.42, -0.1], "O209": [-2.12, 0.38, -2.78], "O211": [1.8, -2.48, -1.86], "H134": [-1.06, -3.42, -0.47], "O210": [-1.53, 2.94, 1.71], "O183": [1.01, 2.89, -2.4], "O197": [-3.58, -0.95, 1.21], "O247": [0.14, 4.02, -0.05], "O220": [-3.59, -1.28, -1.4], "O204": [-0.79, 1.39, 3.8]}, "PBEsol's initial-state changes of the near atoms' lines, with no hole, eV": {"Si140 2p": 0.28, "O244 1s": 0.1, "O224 1s": 0.12, "O200 1s": 0.07, "Si161 2p": 0.02, "Si157 2p": 0.02, "Si146 2p": 0.03, "O189 1s": 0.01, "O209 1s": 0.01, "O211 1s": 0.01, "O210 1s": -0.01, "O183 1s": 0.01, "O197 1s": -0.01, "O247 1s": 0.0, "O220 1s": 0.01, "O204 1s": -0.02}}], "agreement_of_the_functionals_on_the_changes": {"margin": 0.1, "all methods": {"on_each_atom's_sign": {"agree": 3, "disagree": 0, "too_close_to_tell": 2}, "on_each_pair's_order": {"agree": 9, "disagree": 0, "too_close_to_tell": 1}}, "r²SCAN against HSE06": {"on_each_atom's_sign": {"agree": 3, "disagree": 0, "too_close_to_tell": 2}, "on_each_pair's_order": {"agree": 9, "disagree": 0, "too_close_to_tell": 1}, "mean_difference": -0.048, "mean_absolute_difference_as_percent_of_the_mean_size": 4.3, "mean_absolute_difference_in_changes_between_atoms_as_percent_of_their_mean_size": 3.6}, "PBEsol against HSE06": {"on_each_atom's_sign": {"agree": 3, "disagree": 0, "too_close_to_tell": 2}, "on_each_pair's_order": {"agree": 9, "disagree": 0, "too_close_to_tell": 1}, "mean_difference": -0.134, "mean_absolute_difference_as_percent_of_the_mean_size": 11.9, "mean_absolute_difference_in_changes_between_atoms_as_percent_of_their_mean_size": 10.9}}, "median minutes for one hole on 32 CPUs, with each functional starting from the last one's orbitals": {"PBEsol": 5.2, "r²SCAN": 6.5, "HSE06": 24.3}, "run_times": ["single points of the ground state in VASP, in PBEsol, then r²SCAN, then HSE06, 3 runs (256 to 257 atoms): 1,714 to 6,396 s each on 32 vCPUs (AMD EPYC).", "single points with a core hole in VASP, in PBEsol, then r²SCAN, then HSE06, 15 runs (256 to 257 atoms): 1,223 to 5,126 s each on 32 vCPUs (AMD EPYC, Intel Xeon).", "single points with a core hole in VASP, in PBEsol, then r²SCAN (256 atoms): 1,418 s on 32 vCPUs (AMD EPYC)."]}